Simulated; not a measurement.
{"formula": "SrFeIrO5", "space_group": "P-1", "property": "refractive index and optical absorption", "method": {"name": "r²SCAN+U by independent particles, moved to HSE06's gap, without excitons, local fields, phonons or spin–orbit coupling", "program": "dft", "known_error": "We have no test on magnets, and in our tests on 54 other crystals with direct gaps over 1.2 eV, it missed the refractive index measured below the gap by 3% on average."}, "notes": ["Spin–orbit coupling, which is left out, may change the gap and this spectrum.", "The onsets share the error of HSE06's gap. In our tests on 44 magnetic insulators of 3d metals, HSE06 missed the measured gap, mostly an edge of absorption, by 0.7 eV on average, and was usually too wide.", "The remaining notes are on the crystal's structure and ground state.", "The magnetic orders were compared without spin–orbit coupling, which is strong on Ir, and can change which is lowest.", "r²SCAN+U can choose the wrong magnetic order, or give one to a crystal that really has none."], "caution": "Some of these results are doubtful; see the notes after them.", "structure": {"cell": {"a": 5.641, "b": 5.887, "c": 7.276, "alpha": 106.31, "beta": 100.65, "gamma": 108.7}, "sites": [["Sr", "2i", 0.3462, 0.6794, 0.2176], ["Fe", "2i", 0.3069, 0.6813, 0.7291], ["Ir", "1a", 0, 0, 0], ["Ir", "1b", 0, 0, 0.5], ["O", "2i", 0.0635, 0.9176, 0.2401], ["O", "2i", 0.0806, 0.692, 0.8846], ["O", "2i", 0.2534, 0.3444, 0.579], ["O", "2i", 0.2852, 0.8807, 0.5755], ["O", "2i", 0.3678, 0.2235, 0.0741]], "relaxed_in": "r²SCAN+U (U = 2.5 eV on Fe)", "starting_structure": "a calculated one from the Alexandria database"}, "values": {"refractive_index_at_long_wavelengths": 2.68, "electronic_permittivity": 7.17, "refractive_index_at_589_nm": 2.99, "refractive_index_at_589_nm_by_polarisation": {"at 38° from c": 3.11, "at 52° from a": 2.75, "at 41° from a": 3.18}, "birefringence_at_long_wavelengths": 0.425, "birefringence_at_589_nm": 0.436, "abbe_number": null, "onset_of_direct_absorption_at_1_per_μm_eV": 1.52, "onset_above_band_gap_eV": 0.09, "onset_of_direct_absorption_at_10_per_μm_eV": 1.81, "direct_absorption_at_589_nm_per_μm": 24, "efficiency_of_an_ideal_solar_cell_0.5_μm_thick_by_direct_absorption_percent": 29.6}, "ground_state": {"method": "r²SCAN+U", "program": "dft", "energy_above_hull_meV_per_atom": 33, "magnetic_order": "antiferromagnetic"}, "notes_on_the_results": {"notes": ["Every transition is moved up by 1.22 eV, which makes the least direct gap 1.49 eV, as in HSE06. The band gap in HSE06 is 1.43 eV, and without phonons nothing is absorbed between the two.", "The transition across r²SCAN+U's least direct gap is forbidden or nearly so: its Kane energy 2|p|²/m is under 0.01 eV. No transition at that point up to 3.0 eV higher has a mean Kane energy of 1 eV.", "The polarisations' onsets lie close together: their spread, from where one reaches 1 per μm to where all do, is 0.06 eV.", "Up to 8 eV, the mean ε₂, smoothed, has peaks of 6.8 at 2.3 eV, 5.8 at 3.9 eV and 3.8 at 6.2 eV.", "Light of 589 nm lies above the direct gap, so the index there is the real part of a complex one, which we haven't tested and which can change fast with the wavelength. The mean index doesn't rise from 656 nm to 486, where it is 3.31 and 2.59, so it has no Abbe number.", "Sunlight (AM1.5G) offers 31.6 mA/cm² above the band gap of 1.43 eV, of which a film 500 nm thick on a mirror, with no reflection at its front, absorbs 28.4 by direct transitions. With only the radiative loss of a perfect absorber with that gap, a film's efficiency would be 29.6%. That is as uncertain as the absorption near the edge.", "The shift exceeds the gap that it corrects, so the strength of the absorption near the edge is uncertain. Where that absorption is strong, the index is uncertain too, even at long wavelengths. In a magnet one shift for all transitions is crude, and those within an ion's own shell, which colour many such crystals, are missing. If p, d or f levels of Ir form a band edge, spin–orbit coupling mixes them, which can brighten a weak or forbidden transition, though not one that parity forbids.", "HSE06 can hold up moments and open a false gap in a compound of a 4d or 5d metal that is really a metal, as many ruthenates and molybdates are.", "The remaining notes are on the crystal's structure and ground state.", "The crystal's relaxation began in space group C2/c with 16 atoms in the primitive cell, and didn't keep that symmetry.", "The ground state's band edges weren't searched for again with spin–orbit coupling, so its gap with that may be too wide.", "The crystal has moments on Ir, which has no U, and in our tests on such compounds so narrow a gap in r²SCAN+U was typically a seventh of HSE06's."]}, "run_times": {"this_property": ["HSE06 single point with band energies (32 atoms, 18 k-points, bands at 10 k-points, spin-polarised): 2.7 min on 16 vCPUs (AMD EPYC).", "r²SCAN+U single point with independent-particle optics, 2 runs (32 atoms, 100 k-points, spin-polarised): 2.4 min (1 k-point for the optics, 97 empty bands) and 73 min (152 empty bands) on 16 vCPUs (AMD EPYC).", "Together these used 21 vCPU-hours."]}}